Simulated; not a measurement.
{"formula": "AgCr5S8", "space_group": "P2_1/m", "property": "relaxed structure and formation energy", "method": {"name": "r²SCAN", "program": "dft", "known_error": "On compounds other than oxides and halides in our tests, it missed measured formation enthalpies by 0.06 eV per atom and volumes by 1.6% on average. Its competing phases and elements may have used any of our builds. Put on one zero, their energies agreed within 0.13 meV per atom in nine of ten, but about one magnetic run in fifty ended in another state."}, "notes": ["A learned potential took the relaxation's first steps, and DFT finished it. No distortion of lower symmetry was looked for, except any that an order of spins or orbitals brings, so the crystal may be unstable against one.", "The hull is built from a list of measured and predicted phases of these elements, in the same method. Most of those were relaxed by a learned potential and then loosely by DFT, which in a few left the potential's cell as it was.", "In our tests the cohesive energies of 22 transition metals missed by 0.4 eV per atom on average, and a compound carries its elements' errors in proportion.", "A label such as Cr1 counts that element's sites, in the structure's order.", "The formation energy is relative to fcc Ag, antiferromagnetic bcc Cr and orthorhombic S₈.", "Our list of phases has no other structure of this formula, so none was compared.", "Its gap is called direct or indirect in the zone of the magnetic cell, which is twice as large as the crystal's primitive cell and folds its bands.", "r²SCAN can choose the wrong magnetic order, or give one to a crystal that really has none."], "caution": "Some of these results are doubtful; see the notes after them.", "structure": {"cell": {"a": 5.951, "b": 6.94, "c": 12.467, "beta": 97.01}, "sites": [["Ag", "2e", 0.3515, 0.25, 0.5308], ["Cr", "2a", 0, 0, 0], ["Cr", "2e", 0.4584, 0.25, 0.7799], ["Cr", "2e", 0.5441, 0.25, 0.2221], ["Cr", "4f", 0.0788, 0.502, 0.2346], ["S", "2e", 0.1291, 0.25, 0.8859], ["S", "2e", 0.2587, 0.25, 0.3374], ["S", "2e", 0.7428, 0.25, 0.6597], ["S", "2e", 0.8708, 0.25, 0.115], ["S", "4f", 0.2512, -0.0006, 0.6764], ["S", "4f", 0.3582, 0.0008, 0.1116]], "relaxed_in": "r²SCAN", "before_relaxation": {"source": "a calculated one from the Materials Project", "space_group": "P2_1/m", "cell": {"a": 6.058, "b": 6.946, "c": 12.621, "beta": 98.79}, "sites": [["Ag", "2e", 0.3385, 0.25, 0.5302], ["Cr", "2a", 0, 0, 0], ["Cr", "2e", 0.4379, 0.25, 0.7801], ["Cr", "2e", 0.5646, 0.25, 0.2228], ["Cr", "4f", 0.0891, 0.5021, 0.2381], ["S", "2e", 0.1231, 0.25, 0.8866], ["S", "2e", 0.282, 0.25, 0.3344], ["S", "2e", 0.7188, 0.25, 0.6643], ["S", "2e", 0.8759, 0.25, 0.1144], ["S", "4f", 0.2312, 0.0007, 0.6755], ["S", "4f", 0.3582, 0.0014, 0.1169]]}}, "values": {"formation_energy_eV_per_atom": -0.936, "energy_above_hull_meV_per_atom": 22, "cohesive_energy_eV_per_atom": 4.07, "band_gap_eV": 0.7, "gap_is_direct": false, "least_direct_gap_eV": 0.74, "density_g_per_cm3": 4.06, "volume_Å3_per_atom": 18.25, "magnetic_order": "antiferromagnetic", "kind_of_order_is_decided_in_this_method": false, "net_moment_μB_per_formula_unit": 0.0, "dimensions_of_bonding": 3, "is_polar": false, "nearest_neighbours_Å": {"Cr–S": 2.34, "Ag–S": 2.41}, "neighbours": {"Ag": "4 S (1 at 2.41, 2 at 2.63 and 1 at 2.66 Å) and 1 Cr at 3.09 Å [AgS₄, with angles of 81, 83, 130 and 133°]", "Cr1": "6 S (2 at 2.40 and 4 at 2.43 Å) and 2 Cr at 2.90 Å [CrS₆ octahedron]", "Cr2": "6 S (3 at 2.39, 2 at 2.41 and 1 at 2.49 Å) and 1 Ag at 3.09 Å [CrS₆ octahedron, angles 84 to 94°]", "Cr3": "6 S at 2.36 to 2.49 Å [CrS₆ octahedron, angles 84 to 93°]", "Cr4": "6 S at 2.34 to 2.52 Å and 1 Cr at 2.90 Å [CrS₆ octahedron, angles 84 to 95°]", "S1 and S4": "5 Cr at 2.43 to 2.52 Å", "S2 and S3": "3 Cr at 2.34 to 2.39 Å and 1 Ag at 2.41 to 2.66 Å", "S5": "3 Cr (1 at 2.37, 1 at 2.39 and 1 at 2.41 Å) and 1 Ag at 2.63 Å", "S6": "4 Cr (2 at 2.39 and 2 at 2.40 Å)"}, "lowest_mixture_of_other_formulas": [{"formula": "Cr2S3", "space_group": "R-3", "share_of_atoms": 0.714, "formation_energy_eV_per_atom": -1.044, "structure_is_from": "the Materials Project"}, {"formula": "AgCrS2", "space_group": "R-3m", "share_of_atoms": 0.286, "formation_energy_eV_per_atom": -0.744, "structure_is_by_analogy": true}], "energy_above_that_mixture_meV_per_atom": 22}, "notes_on_the_results": {"notes": ["Through its 4 S, Ag shares a face with 1 Cr, and corners with 9 Cr. Through its 6 S, each Cr shares faces with 0 to 1 Ag and 0 to 2 Cr, edges with 2 to 6 Cr, and corners with 0 to 3 Ag and 2 to 12 Cr (Cr–S–Cr 129 to 132°).", "The AgCrS₂ in the mixture lies 14 meV per atom below a measured form, which is in space group R3m (COD 1534298).", "The magnetic order is undecided, since the lowest states are too close to rank with confidence.", "Against the structure on which the magnetic orders were first compared, the lowest one's relaxation strains the crystal by up to 1.2% and shifts atoms by up to 0.10 Å.", "Without a U, the gap in r²SCAN of a compound with moments on an open d shell can be several times too narrow."]}, "run_times": {"relaxation_and_ground_state": ["The learned potential PET-OMat, first guess at the structure, which DFT may not use (28 atoms): 10 s on 4 vCPUs (AMD EPYC).", "r²SCAN single point (28 atoms, 24 k-points, spin-polarised): 33 s on 4 vCPUs (AMD EPYC).", "r²SCAN single point (28 atoms, 96 k-points, spin-polarised): 51 s on 16 vCPUs (Intel Xeon).", "r²SCAN single point (28 atoms, 80 k-points, spin-polarised): 3 s on one H100 GPU.", "r²SCAN relaxation (28 atoms, 40 k-points, spin-polarised, 6 steps): 28 s on 16 vCPUs (AMD EPYC).", "r²SCAN single point, 79 runs: from 9 s (28 atoms, 40 k-points, light settings) to 51 s (56 atoms, 48 k-points, spin-polarised) on 16 vCPUs, summing to 30 min.", "r²SCAN relaxation, 8 runs (spin-polarised): from 32 s (28 atoms, 40 k-points, 6 steps) to 84 s (56 atoms, 24 k-points, 6 steps) on 16 vCPUs (AMD EPYC), summing to 8.4 min.", "r²SCAN single point with band energies, 2 runs (56 atoms, 48 k-points, spin-polarised): 93 s (bands at 21 k-points) and 2.4 min (bands at 58 k-points) on 16 vCPUs (AMD EPYC).", "Together these used 12 vCPU-hours and 3 s of an H100."]}}